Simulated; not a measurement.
{"material": "amorphous SiO₂/largely crystalline HfO₂ with an oxide layer of Nd", "family": "dipole layers between amorphous silica and largely crystalline hafnia", "design": {"dopant": "Nd", "codopant": null, "share": 50}, "added_cations_1e14_per_cm2": {"Nd": 7.26}, "method": "Learned potentials made this structure. NEP89 quenched the two films, and PET-MAD relaxed them, and then, with every mass set to 25 u, melted the middle of the stack at 5000 K, held it at 3200 K for 4.5 ps, cooled it to 1400 K in 9 ps and then to 100 K, and relaxed it. r²SCAN in our DFT code at 500 eV (PAW, Γ point, dipole correction) then relaxed it for up to 12 steps, towards 0.12 eV/Å. Atoms tagged 0 stayed where the potentials put them, and those tagged 2 moved as one body. The undoped stacks' and crystalline oxides' values were calculated beforehand in our DFT code, with the same PAW files. A threshold shift is the vacuum step of a blank, which is the same stack with a layer of HfO₂, less this stack's. The learned potential is poor for open 4f shells, so it melted La in place of Nd, and only the DFT relaxation tells the two apart. There Nd is trivalent, with its 4f electrons held in the core, so their levels are left out of the gap.", "check_against_measurements": "This method missed its check: for six elements, differences between mean shifts were 0.32 V off, where 0.25 was allowed and predicting no change gives 0.44. That supports a large change's direction, and not its size. The other quantities are unchecked. No measured shift was compared for Nd.", "limits": "There is no silicon channel, gate metal or fixed charge, and the layer was put at the interface by hand. The potentials have no explicit long-range electrostatics. PET-MAD's energies favour large dipoles more than r²SCAN's do, so it probably exaggerates differences between layers. The slab's free faces can set its gap. The melt's height is fixed by an assumed volume for each oxide, which the added thickness mostly repeats.", "note": "This is one small glass. Its step scatters from glass to glass by 0.6 to 1.2 V, depending on the layer, so only the mean of many is a prediction. A state's shares are as our DFT code divides it among the atoms, and another division would give other shares.", "caution": "Some of these results are doubtful; see the notes after them.", "zero_of_the_shifts": "The blank only adds HfO₂ to HfO₂, which should shift nothing, yet its vacuum step lies 0.26 ± 0.05 V from that of the stack with no layer, for an unknown cause. So the zero of these shifts is unsure by about that much, and those from the blank were mostly more negative than the measured ones.", "threshold_shift_of_all_cells_V": {"mean": -0.508, "standard_error": 0.069, "cells": 127, "mean_from_the_stack_with_no_layer": -0.242}, "r2SCAN": {"vacuum_step_hafnia_less_silica_eV": -0.943, "slab_gap_eV": 4.214, "highest_filled_state_shares": {"O": 0.94, "Si": 0.04, "Hf": 0.0, "Nd": 0.02}, "lowest_empty_state_shares": {"O": 0.4, "Si": 0.0, "Hf": 0.6, "Nd": 0.0}, "threshold_shift_V": -0.601, "largest_force_left_eV_per_angstrom": 1.484, "dopants": {"Nd": {"effective_coordination_number": 5.83, "oxygen_bond_angstrom": 2.389, "share_of_its_oxygens_on_Si": 0.71, "share_of_its_oxygens_on_Hf": 0.29}}, "Si_O_Si_bridges": 39, "oxygens_on_one_Si": 18, "O_O_bonds": 0}, "structure_from_the_learned_potentials": {"cell_angstrom": [10.5, 10.5, 29.0], "elements": "O Si Si Si O O O Si O O O O O O O Si O O Si Si O O Si O O Si O O Si O Si O Si O Si O O O Si O O O O O Si Si O O O Si O O O O Si O O Si O O O O O Si O Si O Si Si Si O O O O O Hf O Hf O O Hf Hf Hf Hf Hf O O O Hf O O O O Hf O Hf O O O O O O O O O O O O O Hf O Hf Hf O Hf Hf O O O O Hf Hf O O O Hf O O Hf O Hf Hf Hf O O O Hf O O O O Hf O O Nd Nd O Nd O O Nd O O O O O Nd O Nd Nd O O Nd O", "tags": "11101010011010101100010010001110100001111110111101101010100001010011101011112111111121212122222122121222122212212221111121112221112222112212212111111111111111111111", "positions_angstrom": [[3.56, 5.471, 18.88], [6.58, 9.568, 10.264], [5.002, 5.459, 14.929], [6.634, 8.382, 7.279], [6.067, 1.486, 12.843], [3.826, 2.789, 8.594], [7.586, 8.977, 11.455], [9.465, 2.589, 8.047], [0.504, 2.255, 7.583], [1.626, 7.84, 14.038], [1.761, 8.242, 9.35], [0.215, 10.23, 7.54], [5.188, 8.992, 10.808], [9.564, 5.928, 5.859], [6.568, 0.676, 10.309], [0.152, 10.073, 5.905], [0.08, 2.0, 12.081], [6.228, 5.6, 13.846], [8.408, 1.641, 5.61], [4.251, 2.934, 7.054], [5.741, 6.997, 7.281], [4.339, 2.006, 10.931], [5.97, 5.375, 7.202], [7.142, 5.053, 6.138], [4.628, 4.616, 10.469], [5.689, 0.572, 5.872], [8.088, 7.968, 6.736], [10.138, 7.206, 8.17], [10.311, 1.318, 10.681], [4.396, 9.706, 14.251], [6.25, 4.635, 10.308], [8.391, 1.663, 7.245], [3.66, 3.304, 10.147], [6.766, 9.087, 8.721], [2.854, 0.858, 5.918], [1.548, 0.157, 5.246], [4.211, 0.313, 5.202], [1.179, 0.87, 9.779], [0.559, 7.272, 9.455], [7.009, 5.689, 11.386], [6.754, 3.171, 10.784], [1.804, 9.996, 12.357], [2.17, 3.634, 10.529], [4.683, 4.481, 6.755], [0.917, 9.194, 13.409], [7.968, 7.731, 15.283], [1.039, 8.013, 16.833], [9.52, 2.37, 9.663], [3.076, 2.492, 5.993], [7.624, 5.664, 12.989], [10.039, 8.744, 12.67], [6.43, 4.784, 8.638], [0.128, 6.346, 10.609], [9.149, 4.119, 7.65], [10.186, 8.877, 16.956], [2.651, 0.53, 7.528], [8.163, 7.094, 13.712], [9.586, 7.378, 6.636], [9.504, 0.503, 5.211], [8.792, 3.213, 5.211], [6.974, 1.133, 5.021], [3.26, 7.535, 12.002], [6.045, 9.573, 6.366], [5.952, 1.831, 11.311], [5.433, 1.809, 6.909], [8.686, 4.574, 6.156], [9.464, 10.466, 10.816], [8.862, 9.76, 12.175], [2.602, 6.767, 13.236], [1.196, 0.878, 8.162], [8.847, 4.675, 13.168], [10.424, 8.464, 5.739], [8.374, 2.56, 20.26], [9.493, 8.132, 18.237], [1.254, 10.364, 19.976], [8.254, 6.512, 18.589], [10.121, 1.228, 22.163], [3.0, 3.857, 19.913], [4.87, 7.849, 20.253], [8.451, 5.07, 20.063], [4.878, 1.297, 18.424], [10.132, 3.983, 19.758], [10.079, 9.211, 19.898], [6.615, 9.274, 19.801], [6.621, 5.007, 23.552], [1.354, 2.568, 20.287], [4.872, 8.959, 23.916], [3.268, 7.954, 18.138], [4.872, 7.591, 22.446], [1.875, 5.401, 16.694], [3.116, 3.757, 21.966], [6.62, 6.475, 22.157], [10.124, 3.756, 21.969], [10.12, 5.006, 23.555], [3.118, 1.228, 22.161], [8.25, 1.349, 18.266], [4.868, 3.71, 23.917], [1.373, 8.956, 23.918], [6.674, 7.939, 18.296], [10.12, 6.476, 22.162], [4.865, 10.415, 20.03], [1.373, 3.709, 23.929], [1.37, 0.898, 23.979], [8.37, 0.902, 23.977], [4.876, 2.855, 20.249], [8.367, 6.154, 23.976], [6.628, 3.754, 21.969], [4.872, 0.9, 23.971], [6.626, 2.608, 18.294], [4.871, 2.341, 22.445], [6.628, 9.004, 21.963], [1.339, 1.296, 18.474], [1.37, 7.59, 22.443], [1.369, 6.152, 23.976], [8.371, 7.593, 22.444], [1.648, 6.45, 18.376], [6.553, 0.101, 18.168], [3.896, 6.481, 14.219], [1.684, 5.464, 13.252], [1.36, 7.824, 20.128], [10.121, 10.253, 23.549], [3.13, 9.194, 19.816], [3.04, 2.646, 18.318], [4.623, 3.935, 14.989], [3.122, 6.476, 22.162], [6.623, 10.256, 23.548], [10.123, 9.005, 21.962], [8.455, 10.393, 19.813], [6.775, 3.815, 19.896], [8.345, 7.804, 20.343], [1.37, 2.343, 22.452], [8.373, 2.345, 22.45], [3.12, 10.252, 23.548], [8.376, 3.71, 23.927], [5.185, 6.204, 16.344], [10.308, 10.326, 17.741], [3.12, 5.005, 23.553], [6.624, 1.227, 22.158], [8.274, 1.364, 16.274], [4.872, 6.153, 23.979], [8.374, 8.959, 23.919], [4.991, 6.785, 18.229], [3.12, 9.004, 21.961], [3.086, 0.072, 18.294], [2.705, 3.32, 15.971], [3.016, 9.67, 10.632], [1.58, 1.356, 16.45], [10.047, 1.546, 14.782], [9.238, 8.743, 15.648], [6.398, 5.417, 18.77], [0.363, 4.315, 11.773], [0.83, 10.109, 14.728], [10.102, 2.495, 18.327], [8.46, 0.191, 13.4], [8.224, 6.51, 16.341], [0.542, 3.609, 14.898], [0.048, 5.714, 15.302], [6.672, 8.648, 15.142], [5.44, 8.166, 13.07], [2.906, 9.782, 15.971], [1.348, 5.075, 19.932], [4.582, 1.183, 16.447], [6.33, 0.634, 14.946], [10.105, 5.555, 18.205]]}, "structure_after_r2SCAN": {"cell_angstrom": [10.5, 10.5, 29.0], "elements": "O Si Si Si O O O Si O O O O O O O Si O O Si Si O O Si O O Si O O Si O Si O Si O Si O O O Si O O O O O Si Si O O O Si O O O O Si O O Si O O O O O Si O Si O Si Si Si O O O O O Hf O Hf O O Hf Hf Hf Hf Hf O O O Hf O O O O Hf O Hf O O O O O O O O O O O O O Hf O Hf Hf O Hf Hf O O O O Hf Hf O O O Hf O O Hf O Hf Hf Hf O O O Hf O O O O Hf O O Nd Nd O Nd O O Nd O O O O O Nd O Nd Nd O O Nd O", "tags": "11101010011010101100010010001110100001111110111101101010100001010011101011112111111121212122222122121222122212212221111121112221112222112212212111111111111111111111", "positions_angstrom": [[3.19, 5.191, 18.409], [6.326, 9.586, 10.162], [4.683, 4.921, 14.36], [6.634, 8.382, 7.279], [6.121, 1.543, 12.834], [3.826, 2.789, 8.594], [7.257, 8.813, 11.303], [9.465, 2.589, 8.047], [0.504, 2.255, 7.583], [1.538, 7.671, 13.876], [1.473, 8.505, 9.681], [0.215, 10.23, 7.54], [4.859, 9.068, 10.521], [9.564, 5.928, 5.859], [6.489, 0.671, 10.315], [0.152, 10.073, 5.905], [-0.208, 1.801, 11.998], [6.126, 4.899, 13.607], [8.408, 1.641, 5.61], [4.251, 2.934, 7.054], [5.741, 6.997, 7.281], [4.257, 1.942, 10.963], [5.97, 5.375, 7.202], [7.142, 5.053, 6.138], [4.476, 4.569, 10.419], [5.689, 0.572, 5.872], [8.088, 7.968, 6.736], [10.138, 7.206, 8.17], [10.116, 1.108, 10.594], [4.095, 9.521, 13.312], [6.088, 4.594, 10.227], [8.391, 1.663, 7.245], [3.558, 3.214, 10.148], [6.766, 9.087, 8.721], [2.854, 0.858, 5.918], [1.548, 0.157, 5.246], [4.211, 0.313, 5.202], [1.073, 0.791, 9.793], [0.501, 7.311, 9.513], [6.762, 5.738, 11.209], [6.639, 3.173, 10.748], [1.17, 10.001, 12.805], [2.048, 3.413, 10.505], [4.683, 4.481, 6.755], [0.399, 8.79, 13.456], [7.289, 7.452, 15.028], [0.426, 7.326, 16.237], [9.408, 2.258, 9.633], [3.076, 2.492, 5.993], [7.368, 5.523, 12.755], [9.707, 8.283, 12.482], [6.43, 4.784, 8.638], [0.23, 6.107, 10.452], [9.149, 4.119, 7.65], [9.817, 8.58, 16.268], [2.651, 0.53, 7.528], [7.447, 7.064, 13.382], [9.586, 7.378, 6.636], [9.504, 0.503, 5.211], [8.792, 3.213, 5.211], [6.974, 1.133, 5.021], [2.946, 7.454, 11.72], [6.045, 9.573, 6.366], [5.883, 1.826, 11.312], [5.433, 1.809, 6.909], [8.686, 4.574, 6.156], [9.336, 10.2, 10.681], [8.626, 9.44, 11.961], [2.398, 6.591, 12.952], [1.196, 0.878, 8.162], [8.812, 4.852, 12.893], [10.424, 8.464, 5.739], [8.018, 2.193, 19.592], [9.126, 7.791, 17.659], [0.967, 10.015, 19.389], [7.888, 6.177, 18.029], [9.745, 0.851, 21.501], [2.628, 3.503, 19.257], [4.485, 7.506, 19.59], [8.096, 4.686, 19.448], [4.533, 0.953, 17.793], [9.768, 3.593, 19.097], [9.735, 8.88, 19.228], [6.256, 8.91, 19.142], [6.245, 4.63, 22.89], [1.0, 2.19, 19.624], [4.496, 8.582, 23.254], [2.882, 7.61, 17.417], [4.496, 7.214, 21.784], [1.551, 4.917, 16.234], [2.741, 3.379, 21.304], [6.245, 6.098, 21.495], [9.748, 3.379, 21.307], [9.744, 4.628, 22.892], [2.743, 0.85, 21.498], [7.912, 1.01, 17.724], [4.492, 3.333, 23.254], [0.998, 8.578, 23.256], [6.272, 7.581, 17.635], [9.744, 6.098, 21.499], [4.511, 10.07, 19.364], [0.997, 3.332, 23.266], [0.994, 0.521, 23.316], [7.995, 0.525, 23.315], [4.499, 2.477, 19.594], [7.991, 5.776, 23.313], [6.252, 3.377, 21.306], [4.496, 0.523, 23.308], [6.26, 2.269, 17.657], [4.496, 1.964, 21.783], [6.252, 8.627, 21.301], [1.017, 0.905, 17.862], [0.994, 7.213, 21.781], [0.994, 5.775, 23.314], [7.996, 7.215, 21.782], [1.263, 6.107, 17.782], [6.225, -0.243, 17.499], [3.837, 6.188, 13.66], [1.433, 5.338, 13.046], [1.007, 7.469, 19.493], [9.745, 9.875, 22.887], [2.779, 8.822, 19.148], [2.712, 2.294, 17.648], [3.984, 3.539, 14.07], [2.747, 6.099, 21.499], [6.247, 9.879, 22.886], [9.747, 8.628, 21.3], [8.072, 10.036, 19.232], [6.395, 3.471, 19.252], [7.938, 7.457, 19.713], [0.994, 1.966, 21.79], [7.997, 1.968, 21.788], [2.744, 9.875, 22.886], [8.0, 3.333, 23.265], [4.732, 5.415, 15.887], [10.019, 9.934, 17.304], [2.744, 4.628, 22.89], [6.249, 0.85, 21.496], [8.004, 1.111, 15.746], [4.497, 5.775, 23.316], [7.998, 8.582, 23.257], [4.59, 6.396, 17.598], [2.744, 8.627, 21.299], [2.747, -0.298, 17.613], [2.32, 2.993, 15.361], [2.759, 9.809, 11.161], [1.278, 0.955, 15.763], [9.832, 1.22, 14.378], [8.354, 8.602, 15.418], [6.005, 5.13, 18.292], [0.226, 4.094, 11.655], [0.078, 9.396, 14.911], [9.791, 2.12, 17.66], [8.3, -0.12, 13.183], [7.743, 6.115, 15.854], [0.254, 3.283, 14.314], [-0.424, 5.301, 15.065], [5.836, 8.168, 14.898], [5.26, 7.778, 12.507], [2.726, 9.636, 15.258], [0.944, 4.696, 19.303], [4.284, 0.781, 15.791], [6.212, 0.109, 14.61], [9.683, 5.115, 17.526]]}, "notes_on_the_results": {"known_limit": "Where our DFT code holds a lanthanide's 4f shell in the core, it uses pslibrary's PAW files with an added f projector. That projector was set by agreement with VASP, so a repeat in VASP isn't wholly independent. "}, "run_times": ["melt and quench of 2 cells with the learned potential PET-MAD, 64 runs (164 atoms): 2,869 to 5,592 s each on 4 vCPUs (AMD EPYC, Intel Xeon).", "r²SCAN relaxation in our DFT code, 127 runs (164 atoms): 146 to 1,504 s each on 16 vCPUs (AMD EPYC, Intel Xeon).", "HSE06 single point in our DFT code, 4 runs (164 atoms): 504 to 680 s each on 16 vCPUs (AMD EPYC, Intel Xeon)."]}